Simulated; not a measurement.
{"formula": "BaPa(PO4)2", "space_group": "C2/c", "property": "orbital make-up of the electronic states", "method": {"name": "r²SCAN, with Löwdin's projections of the states", "program": "our DFT code", "known_error": "In our tests on 61 crystals, our DFT code and VASP agreed within 0.05 eV on a centre and 1 point on a share nine times in ten, but another choice of orbitals often changes a share by 10 to 60% of itself, and typically moves a centre by 0.1 eV, or by 0.3 for an early metal's d and 0.7 for a metal's p."}, "notes": ["Our DFT code projects the states on free atoms' orbitals, made orthogonal by Löwdin's method, and our own script averages over energy, so counts and shares are approximate.", "A shell's centre is the mean energy of the middle 80% of its filled states, over all its element's atoms, and its marks are the means around their 10% and 90% points. Its count includes its share of the bonds, so a formally empty shell has one too.", "What a shell has below the lowest energy that is counted, as in the 2s bands of N, O and F, is left out, so its count can be short.", "Energies are from the valence-band top, and states are counted down to −12 eV, or −17 for Ba 5p. A shell may have gaps between its marks, so its centre is a mean and needn't be a level. Weight in a distant band can pull a mark far out, and the centre too.", "In reality the 5f states of Pa are much changed by spin–orbit coupling and by correlation, which are left out, so their figures are only a rough guide.", "The shares of the highest filled and the lowest empty state are means over any states that are degenerate with them. Those within 0.3 eV can differ, since a flatter band nearby can outweigh that state.", "The rest of the states lies in shells that aren't named, such as most elements' outer s, or in no orbital, as between the atoms. Most metals' empty p shells aren't projected on, so their neighbours' counts and shares take in part of that weight.", "The empty d shell of Ba is projected on for the shares, and not for the counts.", "The d shells of Ba and Pa are wide enough to take in part of the neighbours' states, so their weight in the filled states can be too high.", "These states are calculated without spin–orbit coupling, which would split Ba 5p.", "The remaining notes are on the crystal's structure and ground state.", "Few compounds of Pa have been made, so a missing competing phase is likelier than usual.", "A partly filled 5f shell has several states in r²SCAN, and a calculation can end in one that is up to 0.1 eV per atom above the lowest, with another gap and another ranking of the magnetic orders.", "r²SCAN puts the filled 5f levels of protactinium too high and the empty ones too low, so the real gap may be much wider than r²SCAN's, as it was by 1.5 to 2 eV in our tests of three dioxides.", "With spin–orbit coupling a gap in r²SCAN is usually too narrow, so it needn't be nearer the real one than the gap without.", "r²SCAN can choose the wrong magnetic order, or give one to a crystal that really has none."], "caution": "The crystal's structure or ground state is in some doubt; see the notes after the results.", "structure": {"cell": {"a": 12.696, "b": 5.417, "c": 9.562, "beta": 102.1}, "sites": [["Ba", "4c", 0.25, 0.25, 0], ["Pa", "4e", 0, 0.1837, 0.25], ["P", "8f", 0.09, 0.2623, 0.609], ["O", "8f", 0.0288, 0.1866, 0.9103], ["O", "8f", 0.1092, 0.4821, 0.1802], ["O", "8f", 0.1252, 0.2774, 0.4643], ["O", "8f", 0.1531, 0.0566, 0.7031]], "relaxed_in": "r²SCAN", "starting_structure": "a guess, made by putting other elements into another crystal's structure, and relaxing or resizing it with learned potentials"}, "values": {"filled_shells": {"Ba 5p": {"electrons_per_atom": 6.0, "centre_eV": -13.62, "lower_mark_eV": -13.7, "upper_mark_eV": -12.8}, "Pa 6d": {"electrons_per_atom": 1.4, "centre_eV": -7.08, "lower_mark_eV": -9.5, "upper_mark_eV": -4.6}, "Pa 5f": {"electrons_per_atom": 1.7, "centre_eV": -2.06, "lower_mark_eV": -7.1, "upper_mark_eV": 0.0}, "P 3p": {"electrons_per_atom": 1.0, "centre_eV": -8.25, "lower_mark_eV": -8.8, "upper_mark_eV": -6.7}, "O 2p": {"electrons_per_atom": 4.9, "centre_eV": -5.85, "lower_mark_eV": -8.9, "upper_mark_eV": -3.9}}, "shares_within_0.3_eV_of_the_valence_band_top_percent": {"Pa 5f": 95, "O 2p": 3, "the rest": 1}, "shares_within_0.3_eV_of_the_conduction_band_bottom_percent": {"Pa 5f": 91, "O 2p": 5, "Pa 6d": 1, "P 3p": 1, "the rest": 2}, "shares_of_the_highest_filled_state_percent": {"Pa 5f": 95, "O 2p": 3, "the rest": 1}, "shares_of_the_lowest_empty_state_percent": {"Pa 5f": 92, "O 2p": 3, "P 3p": 1, "Pa 6d": 1, "Ba 5d": 1, "the rest": 2}}, "ground_state": {"method": "r²SCAN", "program": "our DFT code", "energy_above_hull_meV_per_atom": 0, "magnetic_order": "antiferromagnetic", "kind_of_order_is_decided_in_this_method": false}, "notes_on_the_results": {"notes": ["The highest energy at which Ba 5p holds most of the states is −13.53 eV, and the next band begins 2.50 eV above that.", "The remaining notes are on the crystal's structure and ground state.", "The ground state's moments on protactinium are the spins alone, without the orbital moments that spin–orbit coupling brings. The real moments on protactinium, and their order, may be quite different, or they may vanish.", "The magnetic order is undecided, since the lowest states are too close to rank with confidence.", "The gap depends on the order: in r²SCAN and on the same k-points, another state, with a net moment of 1.0 μB per formula unit, has a gap that is 0.11 eV narrower."]}, "run_times": {"this_property": ["Our DFT code, r²SCAN single point with density of states, 2 runs (24 atoms, 75 k-points, 726-point k-mesh for the density of states, spin-polarised): 6.0 to 8.9 min each on 16 vCPUs (Intel Xeon).", "Of these, the runs added for the analysis of the shells (methods run: r²SCAN) used 96 vCPU-minutes.", "Of these, the runs added for the analysis of the band edges (methods run: r²SCAN) used 2.4 vCPU-hours.", "A calculation may also rest on runs that weren't added for it."]}}